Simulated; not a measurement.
{"formula": "Sr3Rh2Au2Ge4", "space_group": "Immm", "property": "plasma frequency and Fermi velocity", "method": {"name": "r²SCAN", "program": "The DFT code and BoltzTraP2 26.3.1", "known_error": "In our tests on 28 metals, its plasma frequencies missed the measured ones by 13% in the median and were mostly too high, most of all in the magnets Fe and FeSn, at 1.7 and 2.6 times the measured."}, "notes": ["BoltzTraP2 interpolated the bands from 1056 irreducible k-points. The sums over the Fermi surface are at 300 K, without spin–orbit coupling. The plasma frequency is Drude's, unscreened. All electrons are taken to have one mean free path λ, which isn't calculated. Correlations that make electrons heavier are left out."], "values": {"plasma_frequency_eV": 2.99, "rms_fermi_velocity_1e5_m_per_s": 4.52, "resistivity_times_mean_free_path_1e-16_ohm_m2": 26.5, "lowest_plasma_frequency_eV": 2.1, "highest_plasma_frequency_eV": 3.39, "resistivity_times_mean_free_path_along_best_axis_1e-16_ohm_m2": 19.2, "resistivity_times_mean_free_path_along_worst_axis_1e-16_ohm_m2": 67.2}, "structure": {"cell": {"a": 4.315, "b": 4.362, "c": 25.59}, "sites": [["Sr", "2a", 0, 0, 0], ["Sr", "4j", 0.5, 0, 0.3516], ["Rh", "4i", 0, 0, 0.2496], ["Au", "4j", 0.5, 0, 0.1003], ["Ge", "4i", 0, 0, 0.4519], ["Ge", "4j", 0.5, 0, 0.2025]], "relaxed_in": "r²SCAN", "starting_structure": "a calculated one from the Open Quantum Materials Database"}, "ground_state": {"method": "r²SCAN", "program": "dft", "energy_above_hull_meV_per_atom": 5, "magnetic_order": "none"}, "notes_on_the_results": {"notes": ["The plasma frequency is 3.39 eV along a, 3.29 along b and 2.10 along c, with a root mean square of 2.99. On their own k-mesh, these sums have 0.37 states per eV and atom at the Fermi level.", "The resistivity times λ is 19.2 × 10⁻¹⁶ Ω m² along a, 21.7 along b and 67.2 along c, with a harmonic mean of 26.5."]}, "run_times": {"this_property": ["r²SCAN single point with band energies, 7 runs (11 atoms, 200 k-points): from 13 s (bands at 75 k-points) to 43 s (bands at 1,056 k-points) on 16 vCPUs (AMD EPYC), summing to 2.9 min.", "BoltzTraP2, band interpolation and Boltzmann transport, 4 runs (11 atoms): from 3 s (7 bands, 75 irreducible k-points) to 8 s (8 bands, 1,056 irreducible k-points) on 4 vCPUs (AMD EPYC), summing to 18 s.", "Together these used 47 vCPU-minutes."]}}